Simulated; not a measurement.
{"series": "added X (20.9 per nm², or 3/2 for each (1×1) cell of the unreconstructed face), on bare Rh(100)", "what_changes": "the halogen X", "about": "These values are gathered from the members' own records, and the series may have further members that aren't given here. A pair of members is compared in the methods that have both. The methods disagree on it if two put it in opposite orders, each by more than any stated margin, and it's otherwise too close to tell if one is within that margin. Signs are counted likewise. A percentage is null where the mean size is within the margin. Agreement between methods doesn't show that they're right.", "quantities": [{"quantity": "the mean energy of 1/2 X₂(g) → X(surface), in eV", "methods_and_checks": ["r²SCAN+rVV10, on the lowest structures that a search on learned potentials and DFT's relaxations found. A mean or a change counts from the starting surface. RPBE and rev-vdW-DF2 are single points on the r²SCAN+rVV10 structures and lattice, and of those only rev-vdW-DF2 has dispersion. The cell keeps the untreated lattice, so a modified layer can be strained. Energies have no zero-point, thermal or spin–orbit terms, and none is a barrier. Against measurements, r²SCAN+rVV10 overbound atoms on metals by a mean 12% of their bonds (28% for halogens), where RPBE erred by 5%, and its shifts of levels were off by 38%. Both missed our marks."], "members": [{"member": "F", "note": "Back bonds broken in the cell: 28. Added atoms that lie beneath a neighbour: 12. Atoms other than H, N, O, S and halogens that lie over 1.2 Å from the starting places that they best match: 4 Rh (up to 2.8 Å; 4 lifted by over 1.5 Å, and at most 2.6). Its own record lists a doubt.", "r²SCAN+rVV10": -2.55, "RPBE": -1.96, "rev-vdW-DF2": -2.26}, {"member": "Cl", "note": "Back bonds broken in the cell: 37. Added atoms that lie beneath a neighbour: 10. Atoms other than H, N, O, S and halogens that lie over 1.2 Å from the starting places that they best match: 6 Rh (up to 6.2 Å; 5 lifted by over 1.5 Å, and at most 4.7). Its own record lists a doubt.", "r²SCAN+rVV10": -1.42, "RPBE": -0.73, "rev-vdW-DF2": -1.2}], "agreement": {"margin": 0.03, "all methods": {"on_each_member's_sign": {"agree": 2, "disagree": 0}, "on_each_pair's_order": {"agree": 1, "disagree": 0}}, "RPBE against r²SCAN+rVV10": {"on_each_member's_sign": {"agree": 2, "disagree": 0}, "on_each_pair's_order": {"agree": 1, "disagree": 0}, "mean_difference": 0.64, "mean_absolute_difference_as_percent_of_the_mean_size": 32.2, "mean_absolute_difference_in_changes_between_members_as_percent_of_their_mean_size": 8.8}, "rev-vdW-DF2 against r²SCAN+rVV10": {"on_each_member's_sign": {"agree": 2, "disagree": 0}, "on_each_pair's_order": {"agree": 1, "disagree": 0}, "mean_difference": 0.255, "mean_absolute_difference_as_percent_of_the_mean_size": 12.8, "mean_absolute_difference_in_changes_between_members_as_percent_of_their_mean_size": 6.2}}}, {"quantity": "the change of the work function, in eV", "methods_and_checks": ["r²SCAN+rVV10, on the lowest structures that a search on learned potentials and DFT's relaxations found. A mean or a change counts from the starting surface. RPBE and rev-vdW-DF2 are single points on the r²SCAN+rVV10 structures and lattice, and of those only rev-vdW-DF2 has dispersion. The cell keeps the untreated lattice, so a modified layer can be strained. Energies have no zero-point, thermal or spin–orbit terms, and none is a barrier. Against measurements, r²SCAN+rVV10 overbound atoms on metals by a mean 12% of their bonds (28% for halogens), where RPBE erred by 5%, and its shifts of levels were off by 38%. Both missed our marks. A rebuilt layer's shift of levels depends on the structure that its search ended in, which all the methods share. In 76 such layers a second search moved it by a mean 22% (0.24 eV) in r²SCAN+rVV10, and by up to 2 eV, with a change of sign. It moved 78 plain overlayers' shifts by a mean 4%, and seven of those by 0.05 to 0.5 eV."], "members": [{"member": "F", "note": "Its own record lists a doubt.", "r²SCAN+rVV10": 3.38, "RPBE": 3.14, "rev-vdW-DF2": 3.03}, {"member": "Cl", "note": "Its own record lists a doubt.", "r²SCAN+rVV10": 1.41, "RPBE": 1.34, "rev-vdW-DF2": 1.15}], "agreement": {"margin": 0.03, "all methods": {"on_each_member's_sign": {"agree": 2, "disagree": 0}, "on_each_pair's_order": {"agree": 1, "disagree": 0}}, "RPBE against r²SCAN+rVV10": {"on_each_member's_sign": {"agree": 2, "disagree": 0}, "on_each_pair's_order": {"agree": 1, "disagree": 0}, "mean_difference": -0.155, "mean_absolute_difference_as_percent_of_the_mean_size": 6.5, "mean_absolute_difference_in_changes_between_members_as_percent_of_their_mean_size": 8.6}, "rev-vdW-DF2 against r²SCAN+rVV10": {"on_each_member's_sign": {"agree": 2, "disagree": 0}, "on_each_pair's_order": {"agree": 1, "disagree": 0}, "mean_difference": -0.305, "mean_absolute_difference_as_percent_of_the_mean_size": 12.7, "mean_absolute_difference_in_changes_between_members_as_percent_of_their_mean_size": 4.6}}}, {"quantity": "the energy to take off RhX₃(g), in eV", "methods_and_checks": ["r²SCAN+rVV10. Each value is one local removal from the lowest structure that a search found, with ligands from within 5 Å. What stays behind was only relaxed, so a value is an upper bound, and can jump by several eV between members with the atom that was within reach and how well its hole heals. All the methods share those structures, so their agreement doesn't make such a jump a trend in etching. None has been checked against a measurement. RPBE and rev-vdW-DF2 are single points on the r²SCAN+rVV10 structures and lattice, and of those only rev-vdW-DF2 has dispersion. The cell keeps the untreated lattice, so a modified layer can be strained. Energies have no zero-point, thermal or spin–orbit terms, and none is a barrier."], "members": [{"member": "F", "note": "Bonds cut: 5 Rh–F. It had 3 of its 3 ligands already. Its own record lists a doubt.", "r²SCAN+rVV10": 4.29, "RPBE": 1.99, "rev-vdW-DF2": 3.73}, {"member": "Cl", "note": "Bonds cut: 4 Rh–Cl. It had 3 of its 3 ligands already. Its own record lists a doubt.", "r²SCAN+rVV10": 3.65, "RPBE": 1.5, "rev-vdW-DF2": 3.52}], "agreement": {"margin": 0.03, "all methods": {"on_each_member's_sign": {"agree": 2, "disagree": 0}, "on_each_pair's_order": {"agree": 1, "disagree": 0}}, "RPBE against r²SCAN+rVV10": {"on_each_member's_sign": {"agree": 2, "disagree": 0}, "on_each_pair's_order": {"agree": 1, "disagree": 0}, "mean_difference": -2.22, "mean_absolute_difference_as_percent_of_the_mean_size": 56.0, "mean_absolute_difference_in_changes_between_members_as_percent_of_their_mean_size": 23.4}, "rev-vdW-DF2 against r²SCAN+rVV10": {"on_each_member's_sign": {"agree": 2, "disagree": 0}, "on_each_pair's_order": {"agree": 1, "disagree": 0}, "mean_difference": -0.345, "mean_absolute_difference_as_percent_of_the_mean_size": 8.7, "mean_absolute_difference_in_changes_between_members_as_percent_of_their_mean_size": 67.2}}}]}